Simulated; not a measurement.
{"formula": "Ni2O(SO4)", "space_group": "C2/m", "property": "electric field gradients and quadrupole couplings", "method": {"name": "r²SCAN+U (U = 2.4 eV on Ni)", "program": "our DFT code", "known_error": "In our tests on 74 crystals, none a known magnet or with a U, 83 quadrupole couplings lay typically 10% from the measured ones, but small ones can be far off, and in four salts with nearly degenerate d orbitals Fe's Mössbauer splittings were mostly 1.6 to 3 times too large."}, "notes": ["The gradients are for atoms at rest. Vzz is the tensor's principal value of largest size. A coupling is the size of eQVzz/h, for the isotope's tabulated quadrupole moment Q (Stone, IAEA, INDC(NDS)-0833, 2021). A site's number counts its element's sites in the structure's order.", "The gradients are those of the magnetic state, whose order, uneven filling of the orbitals or slight distortion can give a site a gradient or an asymmetry that the structure's symmetry forbids. Where it makes a site's atoms differ, the largest is given. An NQR line leaves out the hyperfine field of that order, which would split it.", "The remaining notes are on the crystal's structure and ground state.", "In our tests on oxides of divalent Mn or Ni, the gap in r²SCAN with a U was mostly too narrow, by up to 1.8 eV.", "r²SCAN+U can choose the wrong magnetic order, or give one to a crystal that really has none."], "caution": "Some of these results are doubtful; see the notes after them.", "values": {"sites": {"Ni1": {"Vzz_1e21_V_per_m2": -18.4, "asymmetry": 0.25, "isotope": "61Ni", "quadrupole_coupling_size_MHz": 71.9, "highest_NQR_line_MHz": 36.4}, "Ni2": {"Vzz_1e21_V_per_m2": -5.03, "asymmetry": 0.35, "isotope": "61Ni", "quadrupole_coupling_size_MHz": 19.7, "highest_NQR_line_MHz": 10.1}, "S": {"Vzz_1e21_V_per_m2": -1.43, "asymmetry": 0.54, "isotope": "33S", "quadrupole_coupling_size_MHz": 2.4, "highest_NQR_line_MHz": 1.26}, "O1": {"Vzz_1e21_V_per_m2": -1.9, "asymmetry": 0.01, "Vzz_axis": "towards a neighbouring Ni", "isotope": "17O", "quadrupole_coupling_size_MHz": 1.17, "highest_NQR_line_MHz": 0.352}, "O2": {"Vzz_1e21_V_per_m2": 14.5, "asymmetry": 0.01, "Vzz_axis": "towards a neighbouring S", "isotope": "17O", "quadrupole_coupling_size_MHz": 8.95, "highest_NQR_line_MHz": 2.68}, "O3": {"Vzz_1e21_V_per_m2": 14.0, "asymmetry": 0.31, "Vzz_axis": "towards a neighbouring S", "isotope": "17O", "quadrupole_coupling_size_MHz": 8.67, "highest_NQR_line_MHz": 2.56}, "O4": {"Vzz_1e21_V_per_m2": 14.5, "asymmetry": 0.34, "Vzz_axis": "towards a neighbouring S", "isotope": "17O", "quadrupole_coupling_size_MHz": 8.97, "highest_NQR_line_MHz": 2.63}}}, "structure": {"cell": {"a": 9.382, "b": 6.318, "c": 7.553, "beta": 119.96}, "sites": [["Ni", "4e", 0.25, 0.25, 0], ["Ni", "4i", 0.0617, 0, 0.217], ["S", "4i", 0.386, 0, 0.7012], ["O", "4i", 0.1545, 0, 0.0391], ["O", "4i", 0.2799, 0, 0.4807], ["O", "4i", 0.2894, 0, 0.8085], ["O", "8j", -0.0044, 0.3103, 0.7651]], "relaxed_in": "r²SCAN+U (U = 2.4 eV on Ni)", "starting_structure": "a calculated one from the Open Quantum Materials Database"}, "ground_state": {"method": "r²SCAN+U", "program": "our DFT code", "energy_above_hull_meV_per_atom": 68, "magnetic_order": "antiferromagnetic"}, "notes_on_the_results": {"notes": ["By Löwdin's projections, O2's p orbital along the axis of Vzz holds 1.47 electrons, and the two across it 1.80 each on average; O3's p orbital along the axis of Vzz holds 1.46 electrons, and the two across it 1.80 each on average; O4's p orbital along the axis of Vzz holds 1.46 electrons, and the two across it 1.81 each on average. These counts move charge from anions to cations, so they compare only between sites with like neighbours, and to about 0.03 electron. In our tests such counts followed large changes of a gradient, but not always those of about 10%.", "The gradient at Ni1 and Ni2 is less sure than the known error says. In our repeats of gradients over 0.3 × 10²¹ V/m² that passed our other checks, our DFT code's and VASP's sizes differed by over a quarter at 17 of 48 sites of Ni and 12 of 44 of Ir, against 4% of all others."]}, "run_times": {"this_property": ["Our DFT code, r²SCAN+U single point with electric field gradients (32 atoms, 120 k-points, spin-polarised): 72 s on 16 vCPUs (AMD EPYC).", "Our DFT code, r²SCAN+U single point (32 atoms, 120 k-points, spin-polarised): 84 s on 16 vCPUs (AMD EPYC).", "Together these used 42 vCPU-minutes."]}}